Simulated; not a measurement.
{"formula": "Na2Y2O(BO3)2", "space_group": "P2_1/c", "property": "lattice thermal conductivity", "of": {"temperature_K": 600}, "method": {"name": "the phonons' Boltzmann equation with three-phonon, four-phonon and isotope scattering, and wave-like tunnelling between branches, on forces from r²SCAN", "program": "The DFT code, phono3py 4.13 and FourPhonon 1.3, with our own scripts for the force constants", "known_error": "In our tests near 300 K, some in PBEsol, crystals that were too anharmonic for this method or had imaginary modes came out at 0.3 to 4 times the measured value."}, "notes": ["An element's sites are numbered in the order in which the structure lists them.", "Wavevectors q are in the reciprocal axes of the conventional cell.", "The remaining notes are on the crystal's structure and ground state.", "The gap in r²SCAN is typically 20 to 30% too narrow, by our tests."], "caution": "Some of these results are doubtful; see the notes after them.", "structure": {"cell": {"a": 10.571, "b": 6.221, "c": 10.218, "beta": 117.8}, "sites": [["Na", "4e", 0.0237, 0.0581, 0.261], ["Na", "4e", 0.1101, 0.7318, 0.0484], ["Y", "4e", 0.3161, 0.0811, 0.9128], ["Y", "4e", 0.484, 0.5403, 0.1822], ["B", "4e", 0.1837, 0.2477, 0.5805], ["B", "4e", 0.2914, 0.6522, 0.851], ["O", "4e", 0.1019, 0.1648, 0.9438], ["O", "4e", 0.1301, 0.1468, 0.6629], ["O", "4e", 0.1832, 0.7549, 0.3659], ["O", "4e", 0.3325, 0.2373, 0.1338], ["O", "4e", 0.3492, 0.7422, 0.2709], ["O", "4e", 0.3508, 0.0431, 0.4135], ["O", "4e", 0.4737, 0.6243, 0.5969]], "relaxed_in": "r²SCAN", "starting_structure": "a measured one from the Crystallography Open Database"}, "values": {"conductivity_W_per_m_K": null}, "ground_state": {"method": "r²SCAN", "program": "dft", "energy_above_hull_meV_per_atom": 0, "magnetic_order": "none"}, "notes_on_the_results": {"notes": ["The conductivity isn't settled, since the calculation gives its phonons a mean width of 9.2% of their frequencies, which is too wide for the method, whose limit is 8%. That width may be the method's error, since the crystal has stiff bonds, with phonons up to 1402 cm⁻¹, and where such bonds swing, as in a molecular ion, this method can overstate four-phonon scattering. Without four-phonon scattering, whose calculated rates are unsure once they are so high, the mean width would be 4.5%. The fitted force constants give no imaginary phonon.", "The solution itself came to 1.05 W/(m K), as a mean over directions. That and the figures below may be far off, and count as no values. In our tests, crystals that were too anharmonic mostly came out at 0.4 to 0.9 times their measured conductivities, but CuI at 4 times. The force constants were fitted to the forces in 70 randomly displaced supercells, with Born charges found by perturbation theory with r²SCAN.", "By direction, the solution came to 1.01 W/(m K) along a, 1.05 along b and 1.14 along c, and its principal values are 0.96, 1.05 and 1.14. The lowest lies 3° from the normal to b and c.", "The heat capacity is 3.19 MJ/(m³ K). In displacements as large as classical thermal motion's, the cubic forces are 20% of the harmonic ones. The strongest bonds set that figure, which says little of a loosely held atom. Over all the modes, most of which carry little heat, the phonons' widths are on average 9.2% of their frequencies, and would be 4.5% without four-phonon scattering. Four-phonon collisions make 28% of the scattering of those that carry the heat.", "Half of the heat is carried by phonons below 51 cm⁻¹, and nine tenths below 297, in a spectrum that reaches 1402 and whose widest gap runs from 947 to 1181. Half is carried by free paths of over 4.8 nm, in modes that hold 0.39% of the heat capacity. Half is carried by phonons that are faster than 3.0 km/s, and half by those that live longer than 1.3 ps. These medians follow whichever modes still carry the heat, so more scattering can raise them.", "By frequency, in steps of 50 cm⁻¹ from zero, the shares of the heat are 45, 26, 7, 5, 4, 3, 2, 2 and 2%, with 4% above 450. By branch, counted from the lowest at each wavevector, the first 6 carry 31, 25, 10, 1, 1 and 2%, and the other 150 together 29%.", "These are the 8 modes with the largest shares of the heat on this mesh of 63 wavevectors, each with its number of equivalent wavevectors, its frequency, speed and lifetime, and their joint share: branch 1 at q = (1/3, 0, −1/3), ×2, 42 cm⁻¹, 3.1 km/s, 3.4 ps, 5.0%; branch 1 at q = (0, 0, 1/3), ×2, 42 cm⁻¹, 3.4 km/s, 3.0 ps, 4.9%; branch 2 at q = (0, 1/7, 0), ×2, 27 cm⁻¹, 3.5 km/s, 5.0 ps, 4.9%; branch 1 at q = (1/3, 1/7, −1/3), ×4, 48 cm⁻¹, 3.0 km/s, 2.0 ps, 4.3%; branch 2 at q = (0, 1/7, 1/3), ×4, 52 cm⁻¹, 3.4 km/s, 1.7 ps, 4.3%; branch 2 at q = (1/3, 1/7, 0), ×4, 48 cm⁻¹, 3.1 km/s, 2.0 ps, 4.3%; branch 3 at q = (0, 0, 1/3), ×2, 72 cm⁻¹, 4.4 km/s, 1.3 ps, 3.7%; branch 1 at q = (0, 1/7, 0), ×2, 25 cm⁻¹, 3.3 km/s, 4.2 ps, 3.5%. The modes nearest Γ also stand for the longer waves that the mesh misses, so their shares, and those of the lowest frequencies, depend on the mesh. The four-phonon rates are sampled at random, so the lifetime and share of a mode that is scattered mostly that way can be far off.", "It would be 20% higher without four-phonon scattering, the same with one isotope of each element, and the same by relaxation times. Tunnelling between modes gives 68% of it, or 0.71 W/(m K), which is left out of the shares of the heat above. Our own correction for the longest sound waves, which phono3py's mesh samples poorly, gives 7% of the conductivity. In grains of 100 nm, whose walls scatter every phonon, it is 1.03 W/(m K), or 98% as much. That includes 0.71 W/(m K) of tunnelling, which was calculated again with the walls' scattering added to the modes' widths. Of the heat in those grains, tunnelling aside, half is carried below 52 cm⁻¹ and nine tenths below 304, and the lowest three branches carry 64%. With tunnelling, the conductivity within such a grain is 0.99 W/(m K) along a, 1.03 along b and 1.11 along c. Tunnelling isn't calculated again for the mean values without four-phonon scattering and with one isotope of each element, but is held at 0.71 W/(m K).", "By the fitted force constants, the lowest optical mode at Γ is 78 cm⁻¹, with 83% of its kinetic energy on Na (64% on Na2 and 20% on Na1) and 14% on O (11% on O1); and the lowest mode of the waves that double the cell, at q = (1/2, 0, 0), is 48 cm⁻¹, moving the atoms mostly along c, with 63% of its kinetic energy on Y (32% on Y2 and 31% on Y1) and 26% on O. A mode can be low because its atoms are heavy, so these shares needn't show which atom is held most loosely.", "At 600 K its phonons are strongly damped. Heat then also shifts their frequencies, which is left out, and can change the value by a third or more. The widths and the four-phonon share may be too high, and the conductivity too low, since the crystal has stiff bonds, with phonons up to 1402 cm⁻¹, and where such bonds swing, as in a molecular ion, this method can overstate four-phonon scattering.", "A separate calculation of its harmonic spectrum, by frozen waves, found no imaginary mode at its own wavevectors."]}, "run_times": {"this_property": ["Drawing of randomly displaced supercells: 9 s on 4 vCPUs (AMD EPYC).", "r²SCAN single point, 59 runs: from 10 s (156 atoms, 1 k-point) to 4.4 min (260 atoms, 2 k-points) on 4 vCPUs, summing to 74 min.", "r²SCAN single point, 5 runs (260 atoms): from 4 s (2 k-points) to 4 s (4 k-points) on one H100 GPU, summing to 19 s.", "r²SCAN single point, 10 runs: from 10 s (260 atoms, 1 k-point) to 72 s (260 atoms, 2 k-points) on 16 vCPUs, summing to 5.3 min.", "r²SCAN DFPT permittivity and Born charges with their ground state (52 atoms, 24 k-points, further k-points of its own for the field's response): 53 s on 16 vCPUs (Intel Xeon).", "phono3py and FourPhonon, phonon Boltzmann transport with three-phonon scattering and randomly sampled four-phonon processes, after a fit of force constants to given forces (52 atoms, 63 three-phonon q-points): 21 min on 16 vCPUs (Intel Xeon).", "Together these used 12 vCPU-hours and 19 s of an H100."]}}